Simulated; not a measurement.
{"formula": "CaWO4", "space_group": "I4_1/a", "property": "sound speeds, the Debye temperature, and rough estimates of the thermal conductivity", "method": {"name": "Christoffel's equation for sound, starting from the crystal as relaxed in optB88-vdW", "program": "VASP 6.6.1", "run_in": "optB88-vdW", "by_quantity": ["Debye temperature, longitudinal speed of sound, transverse speed of sound: optB88-vdW, from the elastic constants"], "in_general": "The elastic constants, from strained cells in the ground state's own method, give the speeds and the Debye temperature. Cahill's model gives the conductivity of a glass, and Slack's formula a rough one for the crystal, with no scattering calculated and the anharmonicity guessed from Poisson's ratio. In our test on 51 measured crystals, with r²SCAN's elastic constants, Slack's was typically off by a factor of 2.6, either way. The ground state's own program gives the stresses. Our own scripts fit the elastic constants to them, and apply the published formulas."}, "values": {"longitudinal_sound_speed_of_a_polycrystal_in_km/s": 4.66, "shear_sound_speed_of_a_polycrystal_in_km/s": 2.46, "Debye_mean_of_the_sound_speeds_in_km/s": 2.73, "highest_sound_speed_in_any_direction_in_km/s": 5.22, "lowest_sound_speed_in_any_direction_in_km/s": 1.92, "acoustic_impedance_of_a_polycrystal_in_MRayl": 28.4, "Debye_temperature_from_the_elastic_constants_in_K": 345, "least_lattice_thermal_conductivity_at_300_K_by_Cahill's_model_in_W/(m_K)": 0.87, "lattice_thermal_conductivity_at_300_K_by_Slack's_formula_in_W/(m_K)": 2.8}, "structure": {"origin_choice": 2, "cell": {"a": 5.255, "c": 11.378}, "sites": [["Ca", "4a", 0, 0.25, 0.125], ["W", "4b", 0, 0.25, 0.625], ["O", "16f", 0.1537, 0.0066, 0.7114]], "relaxed_in": "optB88-vdW", "starting_structure": "a measured one from the Crystallography Open Database"}, "notes_on_the_results": {"notes": ["Sound, from the elastic constants by VASP's optB88-vdW: in a polycrystal 4.66 km/s lengthwise and 2.46 in shear, from a bulk modulus of 83.1 GPa, a shear modulus of 36.9 GPa and a density of 6.09 g/cm³. Its acoustic impedance is 28.4 MRayl.", "The three waves' speeds in km/s are 4.99, 2.47 and 2.32 along a; 4.64, 2.32 and 2.32 along c. Over all directions they range from 1.92 to 5.22.", "Debye temperature: 345 K, from a mean speed of 2.73 km/s, which is over the single crystal's directions and weights the slowest waves most.", "Cahill's model gives 0.87 W/(m K) at 300 K for the conductivity that its lattice would have as a glass, which is roughly the least that it could have.", "Slack's formula gives 2.8 W/(m K) at 300 K, for 12 atoms in the primitive cell and a Grüneisen parameter of 1.82, which is only guessed from Poisson's ratio, 0.31. No scattering of phonons was calculated."]}, "run_times": {"this_calculation": ["The learned potential PET-OMat, finite-difference Hessian to precondition DFT's relaxation, 5 runs (12 atoms): 11 to 16 s each on 4 vCPUs (AMD EPYC), summing to 72 s.", "VASP, optB88-vdW relaxation in a fixed cell for the elastic constants, 5 runs (12 atoms, 128 k-points): from 98 s (2 steps) to 6.9 min (4 steps) on 16 vCPUs (AMD EPYC), summing to 25 min.", "Together these used 6.8 vCPU-hours."]}}